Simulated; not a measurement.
{"formula": "NaLiMgSi", "space_group": "F-43m", "property": "effective masses", "method": {"name": "r²SCAN without spin–orbit coupling or phonons, as the bare bands' conductivity masses, averaged over each edge's carriers at 300 K", "program": "The DFT code and BoltzTraP2 26.3.1", "known_error": "In our tests against HSE06 with spin–orbit coupling, r²SCAN's mean masses were 8% off for the electrons of 12 semiconductors and 13% off for the holes of nine, which were mostly too light."}, "notes": ["The distance to the next band is the least at one k-point, among the states within 0.1 eV of the edge."], "caution": "The crystal's structure or ground state is in some doubt; see the notes after the results.", "values": {"electron_mass_mₑ": 0.26, "electron_density_of_states_mass_mₑ": 0.59, "effective_density_of_conduction_states_at_300_K_per_cm3": 1.1e+19, "conduction_bottom_at": "X", "distance_to_the_next_conduction_band_eV": 0.73, "hole_mass_mₑ": 0.31, "hole_density_of_states_mass_mₑ": 1.3, "effective_density_of_valence_states_at_300_K_per_cm3": 3.9e+19, "valence_top_at": "Γ", "distance_to_the_next_valence_band_eV": 0.0}, "structure": {"cell": {"a": 6.619}, "sites": [["Na", "4a", 0, 0, 0], ["Li", "4c", 0.25, 0.25, 0.25], ["Mg", "4d", 0.75, 0.75, 0.75], ["Si", "4b", 0.5, 0.5, 0.5]], "relaxed_in": "r²SCAN", "starting_structure": "a calculated one from the Alexandria database"}, "ground_state": {"method": "r²SCAN", "program": "dft", "energy_above_hull_meV_per_atom": 49, "magnetic_order": "none"}, "notes_on_the_results": {"notes": ["Three bands meet at the valence top, to within 5 meV.", "The remaining notes are on the crystal's structure and ground state.", "In r²SCAN, a gap as narrow as this crystal's is often half the real one, or less."]}, "run_times": {"this_property": ["r²SCAN single point with band energies, 6 runs (4 atoms, 7×7×7 k-mesh): from 8 s (bands at 163 k-points) to 17 s (bands at 320 k-points) on 4 vCPUs (Intel Xeon), summing to 72 s.", "BoltzTraP2, band interpolation and Boltzmann transport (4 atoms, 4 bands, 537 irreducible k-points): 30 s on 4 vCPUs (AMD EPYC).", "Together these used 6.8 vCPU-minutes."]}}